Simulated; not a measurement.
{"formula": "BaSrZrSnO6", "space_group": "F-43m", "property": "relaxed structure and formation energy", "method": {"name": "r²SCAN", "program": "dft", "known_error": "On oxides and halides in our tests, it missed measured formation enthalpies by 0.07 eV per atom and volumes by 1% on average. Its competing phases and elements may have used any of our builds. Put on one zero, their energies agreed within 0.13 meV per atom in nine of ten, but about one magnetic run in fifty ended in another state."}, "notes": ["A learned potential took the relaxation's first steps, and DFT finished it. No distortion of lower symmetry was looked for, except any that an order of spins or orbitals brings, so the crystal may be unstable against one.", "The values with spin–orbit coupling rest on a further run, with no atom moved. All the others leave it out.", "The hull is built from a list of measured and predicted phases of these elements, in the same method. Most of those were relaxed by a learned potential and then loosely by DFT, which in a few left the potential's cell as it was.", "In our tests the cohesive energies of 22 transition metals missed by 0.4 eV per atom on average, and a compound carries its elements' errors in proportion.", "Our list of phases has no other structure of this formula, so none was compared.", "The relaxed crystal is itself among the listed phases, one from the Materials Project.", "The gap in r²SCAN is typically 20 to 30% too narrow, by our tests."], "structure": {"cell": {"a": 8.27}, "sites": [["Ba", "4a", 0, 0, 0], ["Sr", "4b", 0.5, 0.5, 0.5], ["Zr", "4c", 0.25, 0.25, 0.25], ["Sn", "4d", 0.75, 0.75, 0.75], ["O", "24g", 0.5016, 0.25, 0.25]], "relaxed_in": "r²SCAN", "before_relaxation": {"source": "a calculated one from the Materials Project", "space_group": "F-43m", "cell": {"a": 8.373}, "sites": [["Ba", "4a", 0, 0, 0], ["Sr", "4b", 0.5, 0.5, 0.5], ["Zr", "4c", 0.25, 0.25, 0.25], ["Sn", "4d", 0.75, 0.75, 0.75], ["O", "24g", 0.5015, 0.25, 0.25]]}}, "values": {"formation_energy_eV_per_atom": -3.033, "energy_above_hull_meV_per_atom": 20, "cohesive_energy_eV_per_atom": 6.02, "band_gap_eV": 5.04, "gap_is_direct": false, "least_direct_gap_eV": 5.1, "density_g_per_cm3": 6.24, "volume_Å3_per_atom": 14.14, "magnetic_order": "none", "formation_energy_with_spin_orbit_eV_per_atom": -3.031, "band_gap_with_spin_orbit_eV": 5.04, "least_direct_gap_with_spin_orbit_eV": 5.1, "dimensions_of_bonding": 3, "is_polar": false, "nearest_neighbours_Å": {"Sn–O": 2.05, "Zr–O": 2.08, "Ba–O": 2.92, "Sr–O": 2.92}, "neighbours": {"Ba": "12 O at 2.92 Å [BaO₁₂ cuboctahedron]", "Sr": "12 O at 2.92 Å [SrO₁₂ cuboctahedron]", "Zr": "6 O at 2.08 Å [ZrO₆ octahedron]", "Sn": "6 O at 2.05 Å [SnO₆ octahedron]", "O": "1 Sn at 2.05 Å, 1 Zr at 2.08 Å (Sn–O–Zr 180°), 2 Sr at 2.92 Å and 2 Ba at 2.92 Å"}, "shortest_distances_of_other_pairs_Å": {"Ba–Zr": 3.58, "Ba–Sn": 3.58, "Sr–Zr": 3.58, "Sr–Sn": 3.58}, "lowest_mixture_of_other_formulas": [{"formula": "Ba2ZrSnO6", "space_group": "Fm-3m", "share_of_atoms": 0.5, "formation_energy_eV_per_atom": -3.055, "structure_is_from": "the Materials Project"}, {"formula": "Sr2ZrSnO6", "space_group": "P2_1/c", "share_of_atoms": 0.5, "formation_energy_eV_per_atom": -3.052, "structure_is_from": "Alexandria"}], "energy_above_that_mixture_meV_per_atom": 20}, "notes_on_the_results": {"notes": ["Through its 12 O, Ba shares faces with 6 Sr, 4 Zr and 4 Sn, and corners with 12 Ba. Through its 12 O, Sr shares faces with 6 Ba, 4 Zr and 4 Sn, and corners with 12 Sr. Through its 6 O, Zr shares faces with 4 Ba and 4 Sr, and corners with 6 Sn. Through its 6 O, Sn shares faces with 4 Ba and 4 Sr, and corners with 6 Zr.", "The formation energy is relative to bcc Ba, fcc Sr (ferromagnetic in r²SCAN, unlike the real metal; the moments lower that metal by about 8 meV per Sr atom), ω-Zr (lower in r²SCAN than its usual form), grey Sn and O₂ molecules.", "No moments survive from a start with parallel spins.", "The band gap is indirect, from Γ to X. The least direct gap lies at X."]}, "run_times": {"relaxation_and_ground_state": ["The learned potential PET-MAD, first guess at the structure, which DFT may not use (10 atoms): 16 s on 4 vCPUs (AMD EPYC).", "r²SCAN single point, 3 runs (10 atoms): from 7 s (4×4×4 k-mesh, spin-polarised) to 8 s (4×4×4 k-mesh) on 4 vCPUs (AMD EPYC), summing to 23 s.", "r²SCAN relaxation (10 atoms, 4×4×4 k-mesh, 5 steps): 12 s on 4 vCPUs (AMD EPYC).", "r²SCAN single point with band energies, 2 runs (10 atoms, 4×4×4 k-mesh): 8 s (bands at 12 k-points) and 12 s (bands at 32 k-points) on 4 vCPUs (AMD EPYC).", "r²SCAN+SOC single point with band energies (10 atoms, 4×4×4 k-mesh, bands at 7 k-points): 17 s on 4 vCPUs (AMD EPYC).", "Together these used 5.9 vCPU-minutes."]}}